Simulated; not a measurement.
{"formula": "Ti3VIn2", "space_group": "Cmmm", "property": "magnetic ground state among collinear orders", "method": {"name": "r²SCAN", "program": "dft", "known_error": "On metals of V to Ni other than oxides and halides in our tests, it told rightly whether a magnet has a net moment or is an antiferromagnet in 82 of 96, made strong magnets' net moments 14% too large on average, and gave moments to 13 of 22 that have no magnetic order. Its competing phases and elements may have used any of our builds. Put on one zero, their energies agreed within 0.13 meV per atom in nine of ten, but about one magnetic run in fifty ended in another state."}, "notes": ["The moments are spins alone, and a site's is that within a sphere whose radius is about 0.4 of its atom's shortest bond.", "A label such as Ti1 counts that element's sites, in the structure's order.", "Plain r²SCAN's moments in the antiferromagnetic metals that we tested were about right where the measured ones are large, but 1 to 2 μB too high where those are about 2 μB or less. Plain r²SCAN also gives moments, small or large, to many metals that have no magnetic order."], "caution": "Some of these results are doubtful; see the notes after them.", "structure": {"cell": {"a": 4.045, "b": 12.804, "c": 8.416}, "sites": [["Ti", "4k", 0, 0, 0.2421], ["Ti", "8n", 0, 0.3298, 0.2293], ["V", "4i", 0, 0.1683, 0], ["In", "2b", 0.5, 0, 0], ["In", "2c", 0.5, 0, 0.5], ["In", "4j", 0, 0.1679, 0.5]], "relaxed_in": "r²SCAN", "starting_structure": "a calculated one from the Alexandria database"}, "values": {"magnetic_order": "antiferromagnetic", "kind_of_order_is_decided_in_this_method": true, "net_moment_μB_per_formula_unit": 0.0, "site_moments_μB": {"Ti1": [0.87, -0.87], "Ti2": [0.17, -0.17], "V": [1.92, -1.92]}, "list_of_orders": [{"order": "spins opposed in none of the V–V pairs at 3.07 Å and all at 4.08 Å (no moment on Ti)", "energy_meV_per_magnetic_atom": -47}, {"order": "parallel spins on V with Ti1 and Ti2 opposed (0.5 μB on Ti)", "energy_meV_per_magnetic_atom": 0}, {"order": "the ground state's order (spins opposed in all of the Ti1–V pairs at 2.85 Å, half of the V–V pairs at 3.07 Å, none at 4.08 Å and none of the Ti1–Ti1 pairs at 4.26 Å)", "energy_meV_per_magnetic_atom": 9.5}]}, "ground_state": {"method": "r²SCAN", "program": "dft", "energy_above_hull_meV_per_atom": 50}, "notes_on_the_results": {"notes": ["By their coarse meshes of k-points, the list's energies can be several meV off.", "Started from a learned potential's guess instead, DFT relaxes the crystal into another form, with space group Cmmm and 17.78 Å³ per atom, which is 17 meV per atom lower, and which the energy above the hull doesn't count. That form is antiferromagnetic, with moments of up to 1.13 μB within atomic spheres.", "Spins are opposed in half of the V–V pairs at 2.91 Å and in all at 4.05 Å. The spins form (110) layers 1.3 to 2.6 Å apart, two up and two down.", "This is the lowest state found from 14 collinear starts. The list's distances and energies, per V, are from rougher runs with fewer k-points, on the structure relaxed from parallel spins. With the two compared states relaxed and with the full k-points, this state lies 79 meV per V below the state whose large V spins are parallel. The order that is lowest in the list was relaxed too, and ended clearly higher. The list leaves out further states, from −24 up.", "In its magnetic order, a distortion strains the crystal by up to 0.9% and shifts atoms by up to 0.09 Å, which is averaged out in the structure that is given."]}}